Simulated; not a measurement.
{"formula": "C2H5CuINS", "space_group": "P31c", "property": "surface energy and band edges", "of": {"face": "(1 0 -1 1)", "terminations": ["I (out of CuI), with H at 0.29 Å, half a plane of N2H6 at 1.04 Å, I (out of H2I) at 1.32 Å and H at 1.54 Å beneath it as cut", "2 H (out of H2I), with half a plane of N2H6 at 0.35 Å, H at 0.62 Å, H at 0.73 Å, 3 C at 0.87 Å, Cu (out of CuI) at 1.39 Å and H2S at 1.49 Å beneath it as cut"]}, "method": {"name": "r²SCAN+rVV10 on a slab", "program": "dft"}, "notes": ["The cut isn't flat, but goes round some atoms.", "The slab's two sides differ, so its energy and stress are their means, and any pair of numbers is in the order of the terminations.", "The slab is bare and stoichiometric. A learned potential (PET-OMat) chose its cut.", "The values leave out spin–orbit coupling.", "The remaining notes are on the crystal's structure and ground state.", "r²SCAN binds monovalent Cu in halides too weakly against divalent Cu and the metal, by 0.3 to 0.5 eV for each Cu atom in our tests against measurement. So it makes the real CuCl, CuBr and CuI unstable, and halides with less Cu too stable.", "r²SCAN+rVV10 puts Cu's and Ag's filled d levels too high, so such a compound's gap is typically 0.6 to 1.1 eV too narrow, and can close."], "caution": "Some of these results are doubtful; see the notes after them.", "structure": {"cell": {"a": 11.667, "c": 7.95}, "sites": [["N", "6c", 0.0101, 0.2534, 0], ["H", "6c", 0.0737, 0.2379, 0.4873], ["H", "6c", 0.099, 0.2605, -0.0255], ["H", "6c", 0.1181, 0.5596, 0.9544], ["H", "6c", 0.1425, 0.5293, 0.1647], ["H", "6c", 0.2114, 0.4795, 0.9989], ["Cu", "6c", 0.1421, 0.6833, 0.546], ["C", "6c", 0.0025, 0.3598, 1.0303], ["C", "6c", 0.1271, 0.4896, 1.0368], ["S", "6c", 0.1467, 0.4953, 0.5647], ["I", "6c", -0.0133, 0.698, 0.7875]], "relaxed_in": "r²SCAN+rVV10", "starting_structure": "a measured one from the Crystallography Open Database", "slab": {"atoms": 198, "thickness_A": 18.7, "surface_cell": {"a": 11.67, "b": 14.12, "gamma": 65.6}}}, "values": {"mean_surface_energy_J_per_m2": null, "ionisation_energy_eV": null, "electron_affinity_eV": null}, "ground_state": {"method": "r²SCAN+rVV10", "program": "dft", "energy_above_hull_meV_per_atom": 144, "magnetic_order": "none"}, "notes_on_the_results": {"notes": ["As cut, the slab seems to have an electric field inside, from a polar cut or from charge that passes between its sides, and it wasn't relaxed. Another termination of this face needn't have one. Such a field tilts a slab's levels, and makes its energy depend on its thickness. So its figures are unreliable, and none is given as a value.", "The cut breaks 2.0 Cu–I (2.70 Å) bonds per nm², besides 2.7 H···I (2.67 Å) hydrogen bonds, for the two new faces together.", "The remaining notes are on the crystal's structure and ground state.", "The crystal's relaxation moved far from the starting structure."], "on_the_method": {"known_error": "None applies, since it gives no value."}}, "run_times": {"this_property": ["The learned potential PET-OMat, first guess at the structure, which DFT may not use (66 atoms): 35 s on 4 vCPUs (AMD EPYC).", "The learned potential PET-OMat, screening and relaxations of candidate slabs, 10 runs: from 10 s (at most 128 atoms) to 17 min (at most 200 atoms, 1 face) on 16 vCPUs, summing to 63 min.", "r²SCAN+rVV10 single point, 20 runs: from 15 s (66 atoms, 16 k-points) to 6.8 min (198 atoms, 20 k-points, cell with vacuum) on 16 vCPUs, summing to 43 min.", "r²SCAN+rVV10 single point (330 atoms, 15 k-points, cell with vacuum): 15 min on 32 vCPUs (Intel Xeon).", "r²SCAN+rVV10 relaxation in a fixed cell, 4 runs (cell with vacuum): from 74 s (132 atoms, 3 k-points, 12 steps) to 6.2 min (132 atoms, 3 k-points, 26 steps) on 16 vCPUs, summing to 16 min.", "r²SCAN+rVV10 single point with band energies, 2 runs: 16 s (66 atoms, 12 k-points, bands at 1 k-point) and 4.0 min (198 atoms, 3 k-points, bands at 10 k-points, cell with vacuum) on 16 vCPUs (Intel Xeon).", "HSE06 single point (66 atoms, 12 k-points): 48 s on 32 vCPUs (AMD EPYC).", "HSE06 single point (132 atoms, 2 k-points, cell with vacuum): 5.5 min on 16 vCPUs (Intel Xeon).", "Together these used 44 vCPU-hours.", "These runs were for 6 cuts of its faces together."]}}